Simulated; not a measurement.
{"formula": "Sr3Cu2Fe2O5S2", "space_group": "I4/mmm", "property": "effective masses", "method": {"name": "r²SCAN without spin–orbit coupling or phonons, as the bare bands' conductivity masses, averaged over each edge's carriers at 300 K", "program": "The DFT code and BoltzTraP2 26.3.1", "known_error": "We have no test on magnets or on bands as narrow as its electrons', whose masses depend strongly on the functional, and whose real carriers often hop as small polarons."}, "notes": ["A carrier's mass is the harmonic mean over directions.", "The distance to the next band is the least at one k-point, among the states within 0.1 eV of the edge.", "The masses are averaged over magnetic domains.", "The moments are held in their order, which a real crystal may have lost at 300 K. Another order, even of nearly the same energy, can halve or double a heavy mass.", "Values are capped at 50 mₑ. A heavier mass is only rough, and the interpolation's noise can make it far too light.", "The remaining notes are on the crystal's structure and ground state.", "r²SCAN can choose the wrong magnetic order, or give one to a crystal that really has none."], "caution": "Some of these results are doubtful; see the notes after them.", "structure": {"cell": {"a": 3.901, "c": 26.477}, "sites": [["Sr", "2a", 0, 0, 0], ["Sr", "4e", 0, 0, 0.1414], ["Cu", "4d", 0, 0.5, 0.25], ["Fe", "4e", 0, 0, 0.4291], ["O", "2b", 0, 0, 0.5], ["O", "8g", 0, 0.5, 0.0811], ["S", "4e", 0, 0, 0.3028]], "relaxed_in": "r²SCAN", "starting_structure": "a calculated one from the Materials Project"}, "values": {"electron_mass_mₑ": 21, "electron_masses_by_direction_mₑ": {"in the ab plane": 14, "along c": "over 50"}, "electron_density_of_states_mass_mₑ": 29, "effective_density_of_conduction_states_at_300_K_per_cm3": 3.8e+21, "distance_to_the_next_conduction_band_of_its_spin_eV": 0.0, "hole_mass_mₑ": 1.4, "hole_masses_by_direction_mₑ": {"in the ab plane": 0.95, "along c": "over 50"}, "hole_density_of_states_mass_mₑ": 4.0, "effective_density_of_valence_states_at_300_K_per_cm3": 2e+20, "distance_to_the_next_valence_band_of_its_spin_eV": 0.0}, "ground_state": {"method": "r²SCAN", "program": "dft", "energy_above_hull_meV_per_atom": 0, "magnetic_order": "antiferromagnetic"}, "notes_on_the_results": {"notes": ["Electrons: 14.3 mₑ in the ab plane and 410 along c, with a harmonic mean of 21.1. Their density-of-states mass, with all bands and valleys, is 28.5 mₑ. Two bands of one spin meet at the edge.", "Holes: 0.95 mₑ in the ab plane and over 1200 along c, with a harmonic mean of 1.43. Their density-of-states mass, with all bands and valleys, is 3.97 mₑ. Two bands of one spin meet at the edge.", "The gap of these bands, 0.88 eV, is well under HSE06's, 2.32, but HSE06 can overstate the gaps of such compounds, so either may be the nearer.", "The magnetic cell is twice as large as the crystal's primitive cell. That folds the bands, so the next band can be the same one, brought from another wavevector.", "A check of the slopes at some points suggests that the interpolation makes the electrons about 8% too light.", "The remaining notes are on the crystal's structure and ground state.", "Without a U, the gap in r²SCAN of a compound with moments on an open d shell can be several times too narrow."]}, "run_times": {"this_property": ["r²SCAN single point with band energies, 7 runs (28 atoms, 100 k-points, spin-polarised): from 25 s (bands at 2 k-points) to 2.2 min (bands at 320 k-points) on 16 vCPUs (AMD EPYC), summing to 9.4 min.", "BoltzTraP2, band interpolation and Boltzmann transport (28 atoms, 18 bands, 612 irreducible k-points): 13 s on 4 vCPUs (Intel Xeon).", "Together these used 2.5 vCPU-hours."]}}